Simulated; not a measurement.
{"formula": "SrCaIrZn", "space_group": "R3m", "property": "plasma frequency and Fermi velocity", "method": {"name": "r²SCAN+rVV10", "program": "The DFT code and BoltzTraP2 26.3.1", "known_error": "In our tests on 28 metals, its plasma frequencies missed the measured ones by 13% in the median and were mostly too high, most of all in the magnets Fe and FeSn, at 1.7 and 2.6 times the measured."}, "notes": ["BoltzTraP2 interpolated the bands from 208 irreducible k-points. The sums over the Fermi surface are at 300 K, without spin–orbit coupling. The plasma frequency is Drude's, unscreened. All electrons are taken to have one mean free path λ, which isn't calculated. Correlations that make electrons heavier are left out."], "structure": {"cell": {"a": 4.29, "c": 22.424}, "sites": [["Sr", "3a", 0, 0, 0], ["Ca", "3a", 0, 0, 0.1683], ["Ir", "3a", 0, 0, 0.7564], ["Zn", "3a", 0, 0, 0.4236]], "relaxed_in": "r²SCAN+rVV10", "starting_structure": "a calculated one from the Alexandria database"}, "values": {"plasma_frequency_eV": 4.01, "rms_fermi_velocity_1e5_m_per_s": 4.77, "resistivity_times_mean_free_path_1e-16_ohm_m2": 16.0, "lowest_plasma_frequency_eV": 4.0, "highest_plasma_frequency_eV": 4.02, "resistivity_times_mean_free_path_along_best_axis_1e-16_ohm_m2": 15.4, "resistivity_times_mean_free_path_along_worst_axis_1e-16_ohm_m2": 16.3}, "ground_state": {"method": "r²SCAN+rVV10", "program": "dft", "energy_above_hull_meV_per_atom": 56, "magnetic_order": "none"}, "notes_on_the_results": {"notes": ["The plasma frequency is 4.02 eV in the ab plane and 4.00 along c, with a root mean square of 4.01. On their own k-mesh, these sums have 0.80 states per eV and atom at the Fermi level.", "The resistivity times λ is 16.3 × 10⁻¹⁶ Ω m² in the ab plane and 15.4 along c, with a harmonic mean of 16.0."]}, "run_times": {"this_property": ["r²SCAN+rVV10 single point with band energies, 2 runs (4 atoms, 400 k-points): 16 s (bands at 88 k-points) and 16 s (bands at 208 k-points) on 4 vCPUs (AMD EPYC).", "r²SCAN+rVV10 single point with band energies (4 atoms, 400 k-points, bands at 320 k-points): 9 s on 16 vCPUs (AMD EPYC).", "BoltzTraP2, band interpolation and Boltzmann transport, 2 runs (4 atoms, 2 bands): 5 s (88 irreducible k-points) and 7 s (208 irreducible k-points) on 4 vCPUs (AMD EPYC).", "Together these used 5.3 vCPU-minutes."]}}